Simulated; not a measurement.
{"formula": "PrRh4B4", "space_group": "P4_2/nmc", "property": "Bader charges", "method": {"name": "r²SCAN, with Bader's analysis of the density", "program": "our DFT code", "known_error": "In our tests on ten compounds of lanthanides with 4f in the core, our DFT code's charge on the lanthanide was 0.03 to 0.08 e higher than VASP's, and no other element's differed by more."}, "notes": ["A Bader charge is not an oxidation state: in a salt it's usually smaller, and in an alloy it also counts how the atoms share the space.", "Our own script averages the atoms' charges, and gives any maximum of the density on a bond between two like atoms of a non-metal or metalloid to those atoms.", "Electrons between the atoms, as in an electride, count as an atom's unless the density has a maximum there.", "The remaining notes are on the crystal's structure and ground state.", "A real form can lie above another if it is made at high pressure or temperature. DFT can also misrank two forms, as r²SCAN puts rutile above anatase, and hcp Co above bcc.", "Pr is calculated as trivalent, with its 4f electrons held in the core, so their moment and levels are left out. Its PAW file is pslibrary's, regenerated with an added f projector that was set by agreement with VASP."], "caution": "The crystal's structure or ground state is in some doubt; see the notes after the results.", "structure": {"origin_choice": 2, "cell": {"a": 5.353, "c": 7.524}, "sites": [["Pr", "2a", 0.75, 0.25, 0.75], ["Rh", "8g", 0.25, 0.502, 0.6077], ["B", "8g", 0.25, 0.0808, 0.9035]], "relaxed_in": "r²SCAN", "starting_structure": "a calculated one from the Materials Project"}, "values": {"mean_charges_e": {"Pr": 1.7, "Rh": -0.29, "B": -0.13}, "mean_basin_volumes_Å3": {"Pr": 16.7, "Rh": 14.8, "B": 8.0}}, "ground_state": {"method": "r²SCAN", "program": "our DFT code", "energy_above_hull_meV_per_atom": 60, "magnetic_order_without_4f_moments": "none"}, "notes_on_the_results": {"notes": ["The remaining notes are on the crystal's structure and ground state.", "Another structure of this formula, one built by analogy with a form of PrIr₄B₄, in space group P4_2/n, lies 60 meV per atom below the crystal."]}, "run_times": {"this_property": ["Our DFT code, r²SCAN single point with Bader charges (18 atoms, 392 k-points): 50 s on 4 vCPUs (AMD EPYC)."]}}